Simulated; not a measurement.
{"formula": "Pd3VS4", "space_group": "P-43m", "property": "optical response and colour of a metal", "method": {"name": "r²SCAN", "program": "dft", "known_error": "In our tests on 21 metals, its reflectance near 633 nm missed the measured one by 4 percentage points in the median, but by 19 to 28 in copper, TiN and AuAl₂, and in an earlier test by 38 in VN."}, "notes": ["The spectrum is that of independent particles, without local fields or spin–orbit coupling. The free electrons' damping isn't calculated, but taken as 0.1 eV. The transitions between bands are smeared by 0.1 eV, and their lifetimes, which would smooth peaks and dips, are left out.", "A reflectance is a flat surface's at normal incidence, and the colour is that of its mirror reflection in daylight. They and ε are means over polarisations. The film is free-standing and has that mean ε, and the sunlight is AM1.5G. The sphere is far smaller than the wavelength, and a value for a range is a mean over photon energy. The dip is the lowest clear local minimum from 390 to 750 nm, and its place is only rough.", "The lowest plasmon is taken as the first energy at which ε₁ rises through zero with an ε₂ under 2, or under 5 if that zero is sharp. The strongest peak of energy loss can lie far higher. Over 8 eV ε₁ often grazes zero, so the plasmon can be many eV wide, and another zero could have counted. Its energy hasn't been tested against measurement."], "structure": {"cell": {"a": 5.658}, "sites": [["Pd", "3c", 0, 0.5, 0.5], ["V", "1b", 0.5, 0.5, 0.5], ["S", "4e", 0.2748, 0.2748, 0.2748]], "relaxed_in": "r²SCAN", "starting_structure": "a calculated one from the Alexandria database"}, "values": {"unscreened_plasma_energy_of_free_electrons_eV": 2.61, "lowest_plasmon_eV": 12.87, "interband_onset_eV": null, "reflectance_percent": {"450 nm": 30, "550 nm": 33, "633 nm": 32, "650 nm": 35}, "permittivity_at_633_nm": {"ε1": 2.8, "ε2": 7.6}, "dip_in_reflectance": {"wavelength_nm": 490, "reflectance_percent": 26}, "interband_ε2": {"0.5 eV": 23, "0.75 eV": 6.7, "1 eV": 7.5, "1.25 eV": 5.2, "1.5 eV": 6.2, "2 eV": 7.6, "3 eV": 9.8, "5 eV": 2.7}, "colour_CIELAB": {"L*": 63, "a*": 2, "b*": 3, "C*": 3}, "sunlight_absorbed_by_an_opaque_piece_percent": 63, "daylight_through_a_10_nm_film_percent": 49, "absorption_of_a_small_sphere_in_water_um2_per_um3": {"400 to 700 nm": 18, "700 to 1350 nm": 7.9}, "mean_interband_ε2_from_800_to_2500_nm": 8.2}, "ground_state": {"method": "r²SCAN", "program": "dft", "energy_above_hull_meV_per_atom": 135, "magnetic_order": "none"}, "notes_on_the_results": {"notes": ["The mean ε₁ first rises through zero at 0.90 eV, but with an ε₂ of 6.5 that is too damped to count as a plasmon. The lowest zero that is sharp, or has little loss, is the plasmon at 12.87 eV.", "Up to 8 eV, the mean ε₂ of the transitions between bands has local peaks of 15 at 1.7 eV, 9.8 at 3.2 eV, 4.0 at 5.2 eV and 4.8 at 7.0 eV. It is already over 1 at 0.3 eV, the lowest energy that is looked at, so no onset is given. A clear window, in which it stays under 1 just above the plasmon, is looked for only where the plasmon lies under 5 eV.", "Between 0.5 and 5 eV, a small sphere of it in water absorbs with its most prominent peak at 3.60 eV, where its cross-section for each volume is 60 μm² per μm³ and ε is −0.90 + 5.0i. The sphere's plasmon needs ε₁ near −3.5 and a small ε₂."]}, "run_times": {"this_property": ["r²SCAN single point with independent-particle optics (8 atoms, 500 k-points, 119 bands, k·p interpolation between the k-points): 57 s on 4 vCPUs (AMD EPYC)."]}}